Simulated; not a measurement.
{"formula": "AgAuS3", "space_group": "P2_1/c", "property": "effective masses", "method": {"name": "r²SCAN without spin–orbit coupling or phonons, as the bare bands' conductivity masses, averaged over each edge's carriers at 300 K", "program": "The DFT code and BoltzTraP2 26.3.1", "known_error": "In our tests against HSE06 with spin–orbit coupling, r²SCAN's mean masses were 8% off for the electrons of 12 semiconductors and 13% off for the holes of nine, which were mostly too light."}, "notes": ["A carrier's mass is the harmonic mean over directions.", "The distance to the next band is the least at one k-point, among the states within 0.1 eV of the edge.", "Spin–orbit coupling on its heavy atoms can change the masses markedly.", "Coordinates of k are in the reciprocal axes of the conventional cell.", "The remaining notes are on the crystal's structure and ground state.", "r²SCAN puts Cu's and Ag's filled d levels too high, so such a compound's gap is typically 0.6 to 1.1 eV too narrow, and can close."], "structure": {"cell": {"a": 4.562, "b": 11.508, "c": 8.615, "beta": 93.28}, "sites": [["Ag", "4e", 0.2693, 0.1893, 0.4113], ["Au", "4e", 0.3365, 0.5883, 0.8085], ["S", "4e", 0.0098, 0.736, 0.8539], ["S", "4e", 0.2672, 0.6199, 0.4188], ["S", "4e", 0.339, 0.5635, 0.1915]], "relaxed_in": "r²SCAN", "starting_structure": "a calculated one from the Alexandria database"}, "values": {"electron_mass_mₑ": 0.62, "electron_masses_by_direction_mₑ": {"at 5° from c": 0.32, "along b": 0.82, "at 5° from the normal to the bc plane": 2.2}, "electron_density_of_states_mass_mₑ": 0.81, "effective_density_of_conduction_states_at_300_K_per_cm3": 1.8e+19, "conduction_bottom_at": "Γ", "distance_to_the_next_conduction_band_eV": 0.56, "hole_mass_mₑ": 2.0, "hole_masses_by_direction_mₑ": {"at 18° from a": 1.2, "at 18° from the normal to the ab plane": 2.7, "along b": 3.8}, "hole_density_of_states_mass_mₑ": 3.3, "effective_density_of_valence_states_at_300_K_per_cm3": 1.5e+20, "valence_top_at": "near k = (0.03, 0.06, 0.21)", "distance_to_the_next_valence_band_eV": 0.0}, "ground_state": {"method": "r²SCAN", "program": "dft", "energy_above_hull_meV_per_atom": 96, "magnetic_order": "none"}, "run_times": {"this_property": ["r²SCAN single point with band energies, 6 runs (20 atoms, 20 k-points): from 12 s (bands at 42 k-points) to 33 s (bands at 320 k-points) on 16 vCPUs (AMD EPYC), summing to 2.6 min.", "r²SCAN single point with band energies (20 atoms, 20 k-points, bands at 1 k-point): 13 s on 4 vCPUs (AMD EPYC).", "BoltzTraP2, band interpolation and Boltzmann transport (20 atoms, 6 bands, 755 irreducible k-points): 19 s on 4 vCPUs (AMD EPYC).", "Together these used 44 vCPU-minutes."]}}